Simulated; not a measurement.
{"series": "added X (11.2 per nm², or 1 for each (1×1) cell of the unreconstructed face), on bare Cu(110)", "what_changes": "the halogen X", "about": "These values are gathered from the members' own records, and the series may have further members that aren't given here. A pair of members is compared in the methods that have both. The methods disagree on it if two put it in opposite orders, each by more than any stated margin, and it's otherwise too close to tell if one is within that margin. Signs are counted likewise. A percentage is null where the mean size is within the margin. Agreement between methods doesn't show that they're right.", "quantities": [{"quantity": "the mean energy of 1/2 X₂(g) → X(surface), in eV", "methods_and_checks": ["r²SCAN+rVV10, on the lowest structures that a search on learned potentials and DFT's relaxations found. A mean or a change counts from the starting surface. RPBE and rev-vdW-DF2 are single points on the r²SCAN+rVV10 structures and lattice, and of those only rev-vdW-DF2 has dispersion. The cell keeps the untreated lattice, so a modified layer can be strained. Energies have no zero-point, thermal or spin–orbit terms, and none is a barrier. Against measurements, r²SCAN+rVV10 overbound atoms on metals by a mean 12% of their bonds (28% for halogens), where RPBE erred by 5%, and its shifts of levels were off by 38%. Both missed our marks."], "members": [{"member": "F", "note": "Back bonds broken in the cell: 11. Added atoms that lie beneath a neighbour: 0. Atoms other than H, N, O, S and halogens that lie over 1.2 Å from the starting places that they best match: 2 Cu (up to 4.5 Å; 1 lifted by over 1.5 Å, and at most 1.6). New bonds among the surface's own atoms: 4 Cu–Cu. A structure with no broken back bond, and no added atom beneath a neighbour, is within 0.01 eV for each added atom, which is too near to rank.", "r²SCAN+rVV10": -3.14, "RPBE": -2.48, "rev-vdW-DF2": -2.8}, {"member": "Cl", "note": "Back bonds broken in the cell: 10. Added atoms that lie beneath a neighbour: 1. Atoms other than H, N, O, S and halogens that lie over 1.2 Å from the starting places that they best match: 2 Cu (up to 3.9 Å; 1 lifted by over 1.5 Å, and at most 2.4). New bonds among the surface's own atoms: 4 Cu–Cu.", "r²SCAN+rVV10": -1.99, "RPBE": -1.18, "rev-vdW-DF2": -1.68}, {"member": "Br", "note": "Back bonds broken in the cell: 13. Added atoms that lie beneath a neighbour: 3. Atoms other than H, N, O, S and halogens that lie over 1.2 Å from the starting places that they best match: 2 Cu (up to 5.2 Å; 2 lifted by over 1.5 Å, and at most 3.6).", "r²SCAN+rVV10": -1.76, "RPBE": -1.03, "rev-vdW-DF2": -1.49}, {"member": "I", "note": "Back bonds broken in the cell: 18. Added atoms that lie beneath a neighbour: 2. Atoms other than H, N, O, S and halogens that lie over 1.2 Å from the starting places that they best match: 3 Cu (up to 5.5 Å; 3 lifted by over 1.5 Å, and at most 4.8). New bonds among the surface's own atoms: 1 Cu–Cu.", "r²SCAN+rVV10": -1.4, "RPBE": -0.75, "rev-vdW-DF2": -1.19}], "agreement": {"margin": 0.03, "all methods": {"on_each_member's_sign": {"agree": 4, "disagree": 0}, "on_each_pair's_order": {"agree": 6, "disagree": 0}}, "RPBE against r²SCAN+rVV10": {"on_each_member's_sign": {"agree": 4, "disagree": 0}, "on_each_pair's_order": {"agree": 6, "disagree": 0}, "mean_difference": 0.713, "mean_absolute_difference_as_percent_of_the_mean_size": 34.4, "mean_absolute_difference_in_changes_between_members_as_percent_of_their_mean_size": 10.1}, "rev-vdW-DF2 against r²SCAN+rVV10": {"on_each_member's_sign": {"agree": 4, "disagree": 0}, "on_each_pair's_order": {"agree": 6, "disagree": 0}, "mean_difference": 0.283, "mean_absolute_difference_as_percent_of_the_mean_size": 13.6, "mean_absolute_difference_in_changes_between_members_as_percent_of_their_mean_size": 7.9}}}, {"quantity": "the change of the work function, in eV", "methods_and_checks": ["r²SCAN+rVV10, on the lowest structures that a search on learned potentials and DFT's relaxations found. A mean or a change counts from the starting surface. RPBE and rev-vdW-DF2 are single points on the r²SCAN+rVV10 structures and lattice, and of those only rev-vdW-DF2 has dispersion. The cell keeps the untreated lattice, so a modified layer can be strained. Energies have no zero-point, thermal or spin–orbit terms, and none is a barrier. Against measurements, r²SCAN+rVV10 overbound atoms on metals by a mean 12% of their bonds (28% for halogens), where RPBE erred by 5%, and its shifts of levels were off by 38%. Both missed our marks. A rebuilt layer's shift of levels depends on the structure that its search ended in, which all the methods share. In 76 such layers a second search moved it by a mean 22% (0.24 eV) in r²SCAN+rVV10, and by up to 2 eV, with a change of sign. It moved 78 plain overlayers' shifts by a mean 4%, and seven of those by 0.05 to 0.5 eV."], "members": [{"member": "F", "r²SCAN+rVV10": 1.37, "RPBE": 1.3, "rev-vdW-DF2": 1.33}, {"member": "Cl", "r²SCAN+rVV10": 1.54, "RPBE": 1.48, "rev-vdW-DF2": 1.38}, {"member": "Br", "r²SCAN+rVV10": 1.42, "RPBE": 1.37, "rev-vdW-DF2": 1.25}, {"member": "I", "r²SCAN+rVV10": 1.05, "RPBE": 1.01, "rev-vdW-DF2": 0.86}], "agreement": {"margin": 0.03, "all methods": {"on_each_member's_sign": {"agree": 4, "disagree": 0}, "on_each_pair's_order": {"agree": 5, "disagree": 1}}, "RPBE against r²SCAN+rVV10": {"on_each_member's_sign": {"agree": 4, "disagree": 0}, "on_each_pair's_order": {"agree": 6, "disagree": 0}, "mean_difference": -0.055, "mean_absolute_difference_as_percent_of_the_mean_size": 4.1, "mean_absolute_difference_in_changes_between_members_as_percent_of_their_mean_size": 6.6}, "rev-vdW-DF2 against r²SCAN+rVV10": {"on_each_member's_sign": {"agree": 4, "disagree": 0}, "on_each_pair's_order": {"agree": 5, "disagree": 1}, "mean_difference": -0.14, "mean_absolute_difference_as_percent_of_the_mean_size": 10.4, "mean_absolute_difference_in_changes_between_members_as_percent_of_their_mean_size": 30.3}}}, {"quantity": "the energy to take off Cu(g), in eV", "methods_and_checks": ["r²SCAN+rVV10. Each value is one local removal from the lowest structure that a search found, with ligands from within 5 Å. What stays behind was only relaxed, so a value is an upper bound, and can jump by several eV between members with the atom that was within reach and how well its hole heals. All the methods share those structures, so their agreement doesn't make such a jump a trend in etching. None has been checked against a measurement. RPBE and rev-vdW-DF2 are single points on the r²SCAN+rVV10 structures and lattice, and of those only rev-vdW-DF2 has dispersion. The cell keeps the untreated lattice, so a modified layer can be strained. Energies have no zero-point, thermal or spin–orbit terms, and none is a barrier."], "members": [{"member": "F", "note": "Bonds cut: 5 Cu–Cu and 2 Cu–F.", "r²SCAN+rVV10": 4.16, "RPBE": 3.09, "rev-vdW-DF2": 3.62}, {"member": "Cl", "note": "Bonds cut: 7 Cu–Cu and 3 Cu–Cl.", "r²SCAN+rVV10": 4.52, "RPBE": 3.05, "rev-vdW-DF2": 3.84}, {"member": "Br", "note": "Bonds cut: 7 Cu–Cu and 2 Cu–Br.", "r²SCAN+rVV10": 4.3, "RPBE": 3.01, "rev-vdW-DF2": 3.73}, {"member": "I", "note": "Bonds cut: 1 Cu–Cu and 3 Cu–I. Its own record lists a doubt.", "r²SCAN+rVV10": 4.41, "RPBE": 3.49, "rev-vdW-DF2": 3.87}], "agreement": {"margin": 0.03, "all methods": {"on_each_member's_sign": {"agree": 4, "disagree": 0}, "on_each_pair's_order": {"agree": 3, "disagree": 3}}, "RPBE against r²SCAN+rVV10": {"on_each_member's_sign": {"agree": 4, "disagree": 0}, "on_each_pair's_order": {"agree": 3, "disagree": 3}, "mean_difference": -1.19, "mean_absolute_difference_as_percent_of_the_mean_size": 27.3, "mean_absolute_difference_in_changes_between_members_as_percent_of_their_mean_size": 157.1}, "rev-vdW-DF2 against r²SCAN+rVV10": {"on_each_member's_sign": {"agree": 4, "disagree": 0}, "on_each_pair's_order": {"agree": 5, "disagree": 0, "too_close_to_tell": 1}, "mean_difference": -0.582, "mean_absolute_difference_as_percent_of_the_mean_size": 13.4, "mean_absolute_difference_in_changes_between_members_as_percent_of_their_mean_size": 37.8}}}, {"quantity": "the energy to take off CuX(g), in eV", "methods_and_checks": ["r²SCAN+rVV10. Each value is one local removal from the lowest structure that a search found, with ligands from within 5 Å. What stays behind was only relaxed, so a value is an upper bound, and can jump by several eV between members with the atom that was within reach and how well its hole heals. All the methods share those structures, so their agreement doesn't make such a jump a trend in etching. None has been checked against a measurement. RPBE and rev-vdW-DF2 are single points on the r²SCAN+rVV10 structures and lattice, and of those only rev-vdW-DF2 has dispersion. The cell keeps the untreated lattice, so a modified layer can be strained. Energies have no zero-point, thermal or spin–orbit terms, and none is a barrier."], "members": [{"member": "F", "note": "Bonds cut: 5 Cu–Cu and 3 Cu–F. It had 1 of its 1 ligand already.", "r²SCAN+rVV10": 3.61, "RPBE": 2.09, "rev-vdW-DF2": 2.91}, {"member": "Cl", "note": "Bonds cut: 4 Cu–Cu and 3 Cu–Cl. It had 1 of its 1 ligand already.", "r²SCAN+rVV10": 2.92, "RPBE": 1.55, "rev-vdW-DF2": 2.48}, {"member": "Br", "note": "Bonds cut: 4 Cu–Br. It had 1 of its 1 ligand already.", "r²SCAN+rVV10": 3.19, "RPBE": 1.87, "rev-vdW-DF2": 2.73}, {"member": "I", "note": "Bonds cut: 2 Cu–Cu and 3 Cu–I. It had 1 of its 1 ligand already.", "r²SCAN+rVV10": 2.78, "RPBE": 1.59, "rev-vdW-DF2": 2.35}], "agreement": {"margin": 0.03, "all methods": {"on_each_member's_sign": {"agree": 4, "disagree": 0}, "on_each_pair's_order": {"agree": 5, "disagree": 1}}, "RPBE against r²SCAN+rVV10": {"on_each_member's_sign": {"agree": 4, "disagree": 0}, "on_each_pair's_order": {"agree": 5, "disagree": 1}, "mean_difference": -1.35, "mean_absolute_difference_as_percent_of_the_mean_size": 43.2, "mean_absolute_difference_in_changes_between_members_as_percent_of_their_mean_size": 37.7}, "rev-vdW-DF2 against r²SCAN+rVV10": {"on_each_member's_sign": {"agree": 4, "disagree": 0}, "on_each_pair's_order": {"agree": 6, "disagree": 0}, "mean_difference": -0.507, "mean_absolute_difference_as_percent_of_the_mean_size": 16.2, "mean_absolute_difference_in_changes_between_members_as_percent_of_their_mean_size": 30.1}}}, {"quantity": "the energy to take off CuX₂(g), in eV", "methods_and_checks": ["r²SCAN+rVV10. Each value is one local removal from the lowest structure that a search found, with ligands from within 5 Å. What stays behind was only relaxed, so a value is an upper bound, and can jump by several eV between members with the atom that was within reach and how well its hole heals. All the methods share those structures, so their agreement doesn't make such a jump a trend in etching. None has been checked against a measurement. RPBE and rev-vdW-DF2 are single points on the r²SCAN+rVV10 structures and lattice, and of those only rev-vdW-DF2 has dispersion. The cell keeps the untreated lattice, so a modified layer can be strained. Energies have no zero-point, thermal or spin–orbit terms, and none is a barrier."], "members": [{"member": "F", "note": "Bonds cut: 5 Cu–Cu and 4 Cu–F. It had 2 of its 2 ligands already. With the rest in its lowest known form it would be 3.19 eV in r²SCAN+rVV10.", "r²SCAN+rVV10": 3.39, "RPBE": 1.67, "rev-vdW-DF2": 2.78}, {"member": "Cl", "note": "Bonds cut: 7 Cu–Cu and 9 Cu–Cl. It had 2 of its 2 ligands, but by the net change it left 2 of those behind, and took 2 from other atoms.", "r²SCAN+rVV10": 1.54, "RPBE": -0.61, "rev-vdW-DF2": 1.14}, {"member": "Br", "note": "Bonds cut: 4 Cu–Br. It had 2 of its 2 ligands already. With the rest in its lowest known form it would be 1.46 eV in r²SCAN+rVV10.", "r²SCAN+rVV10": 1.63, "RPBE": 0.72, "rev-vdW-DF2": 1.47}, {"member": "I", "note": "Bonds cut: 1 Cu–Cu and 3 Cu–I. It had 2 of its 2 ligands already. With the rest in its lowest known form it would be 1.61 eV in r²SCAN+rVV10.", "r²SCAN+rVV10": 2.07, "RPBE": 1.37, "rev-vdW-DF2": 1.89}], "agreement": {"margin": 0.03, "all methods": {"on_each_member's_sign": {"agree": 3, "disagree": 1}, "on_each_pair's_order": {"agree": 6, "disagree": 0}}, "RPBE against r²SCAN+rVV10": {"on_each_member's_sign": {"agree": 3, "disagree": 1}, "on_each_pair's_order": {"agree": 6, "disagree": 0}, "mean_difference": -1.37, "mean_absolute_difference_as_percent_of_the_mean_size": 63.5, "mean_absolute_difference_in_changes_between_members_as_percent_of_their_mean_size": 86.1}, "rev-vdW-DF2 against r²SCAN+rVV10": {"on_each_member's_sign": {"agree": 4, "disagree": 0}, "on_each_pair's_order": {"agree": 6, "disagree": 0}, "mean_difference": -0.338, "mean_absolute_difference_as_percent_of_the_mean_size": 15.6, "mean_absolute_difference_in_changes_between_members_as_percent_of_their_mean_size": 26.2}}}]}